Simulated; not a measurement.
{"formula": "Sr4MgAg", "space_group": "P2_1/m", "property": "Bader charges", "method": {"name": "r²SCAN, with Bader's analysis of the density", "program": "our DFT code", "known_error": "In our tests on over 100 crystals, our DFT code's and VASP's mean charges of an element differed by 0.01 e in the median, and by about 0.3 e at most, in perchlorates, where our DFT code's match a calculation with all the electrons."}, "notes": ["Sites are numbered by element in the order of the structure's list, and are given only where an element's atoms differ by 0.05 e or more.", "A Bader charge is not an oxidation state: in a salt it's usually smaller, and in an alloy it also counts how the atoms share the space.", "Our own script averages the atoms' charges, and gives any maximum of the density on a bond between two like atoms of a non-metal or metalloid to those atoms.", "Electrons between the atoms, as in an electride, count as an atom's unless the density has a maximum there."], "values": {"mean_charges_e": {"Sr": 1.04, "Mg": -2.05, "Ag": -2.1}, "charges_of_unlike_sites_e": {"Sr1": 1.07, "Sr2": 1.04, "Sr3": 1.02}, "mean_basin_volumes_Å3": {"Sr": 29.6, "Mg": 72.6, "Ag": 56.8}}, "structure": {"cell": {"a": 6.496, "b": 8.064, "c": 9.644, "beta": 100.93}, "sites": [["Sr", "2e", 0.1335, 0.25, 0.0598], ["Sr", "2e", 0.7873, 0.25, 0.6354], ["Sr", "4f", 0.3313, 0.5126, 0.7511], ["Mg", "2e", 0.2252, 0.25, 0.428], ["Ag", "2e", 0.6266, 0.25, 0.9584]], "relaxed_in": "r²SCAN", "starting_structure": "a calculated one from the Alexandria database"}, "ground_state": {"method": "r²SCAN", "program": "our DFT code", "energy_above_hull_meV_per_atom": 70, "magnetic_order": "none"}, "run_times": {"this_property": ["Our DFT code, r²SCAN single point with Bader charges (12 atoms, 168 k-points): 17 s on 16 vCPUs (AMD EPYC)."]}}